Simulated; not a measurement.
{"formula": "La3Mg11", "space_group": "Immm", "property": "magnetic ground state among collinear orders", "method": {"name": "r²SCAN", "program": "dft", "known_error": "On metals with no moment on V to Ni or in an f shell in our tests, it told rightly whether a magnet has a net moment or is an antiferromagnet in 4 of 7, gave moments to 7 of 18 that have no magnetic order, and made weak magnets' moments several times too large. Its competing phases and elements may have used any of our builds. Put on one zero, their energies agreed within 0.13 meV per atom in nine of ten, but about one magnetic run in fifty ended in another state."}, "notes": ["The moments are spins alone, and a site's is that within a sphere whose radius is about 0.4 of its atom's shortest bond.", "A label such as La1 counts that element's sites, in the structure's order.", "The polarisation is averaged over about 0.1 eV.", "r²SCAN can give a metal moments that are too large, or that the real one lacks, and can choose the wrong order."], "caution": "Some of these results are doubtful; see the notes after them.", "values": {"magnetic_order": "ferromagnetic", "kind_of_order_is_decided_in_this_method": true, "net_moment_μB_per_formula_unit": 1.58, "magnetisation_T": 0.048, "site_moments_μB": {"La1": 0.28, "La2": 0.09}, "spin_polarisation_at_fermi_level_percent": 2, "list_of_orders": [{"order": "parallel spins", "energy_meV_per_magnetic_atom": 0}, {"order": "spins opposed in half of the La1–La1 pairs at 9.33 Å", "energy_meV_per_magnetic_atom": 22}, {"order": "no moments", "energy_meV_per_magnetic_atom": 43}]}, "structure": {"cell": {"a": 5.137, "b": 10.021, "c": 14.877}, "sites": [["La", "2a", 0, 0, 0], ["La", "4i", 0, 0, 0.2899], ["Mg", "2d", 0.5, 0, 0.5], ["Mg", "4h", 0, 0.1715, 0.5], ["Mg", "8l", 0, 0.2886, 0.139], ["Mg", "8l", 0, 0.3563, 0.3408]], "relaxed_in": "r²SCAN", "starting_structure": "a calculated one from the Alexandria database"}, "ground_state": {"method": "r²SCAN", "program": "dft", "energy_above_hull_meV_per_atom": 71}, "notes_on_the_results": {"notes": ["By their coarse meshes of k-points, the list's energies can be several meV off.", "This is the lowest state found from six collinear starts. The list's distances and energies, per magnetic atom, are from rougher runs with fewer k-points, on the structure relaxed from parallel spins. With the full k-points, and relaxed only where that promised a gain, the best other state lies 23 meV per magnetic atom higher. Most of the moment lies outside the spheres of the atoms that count as magnetic, so these energies aren't couplings between those atoms' spins. The atoms that count as magnetic here are 1/3 of the La."]}}